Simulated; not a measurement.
{"material": "amorphous Zr₈₆Hf₁₄ oxide", "nominal_atomic_percent": {"Hf": 4.67, "O": 66.67, "Zr": 28.67}, "how_its_cells_were_made": "The learned potential PET-MAD-S 1.6 cooled 6 melts of about 100 atoms (starting temperature 3600 to 4100 K) at 83 to 240 K/ps, with its pressure corrected to DFT's, to 45% of their starting temperature, and then to 300 K in a few ps. VASP, in r²SCAN+rVV10 without spin, then relaxed each glass's atoms and volume at 0 K. Springs kept the hot anions from pairing. So fast a quench leaves more disorder than a real glass has, and the composition may really crystallise or unmix.", "cell": "Number 3 of 6. One cell's values scatter about the glass's.", "atoms_in_the_cell": {"Hf": 5, "O": 66, "Zr": 28}, "structure": {"method": "A learned potential's quench, last relaxed in r²SCAN+rVV10 by our DFT code.", "cubic_cell_side_angstrom": 10.797, "positions_angstrom": {"Hf": [[7.16, 9.56, 3.09], [7.04, 10.49, 0.01], [7.12, 4.88, 2.14], [1.53, 7.92, 8.34], [7.02, 5.77, 8.08]], "O": [[3.11, 3.85, 8.39], [7.24, 1.39, 9.49], [4.77, 10.25, 6.92], [6.85, 3.34, 5.17], [0.34, 4.55, 8.83], [9.0, 3.84, 9.74], [0.24, 6.63, 7.36], [4.78, 2.13, 6.77], [2.49, 1.09, 6.02], [4.35, 3.63, 0.32], [8.7, 3.55, 3.35], [0.72, 9.31, 1.01], [1.08, 5.91, 2.18], [8.96, 5.58, 1.28], [1.72, 8.6, 6.46], [8.7, 0.31, 3.85], [6.31, 9.09, 1.24], [0.69, 0.95, 3.7], [3.12, 7.21, 2.97], [3.13, 8.97, 9.08], [3.49, 9.02, 0.96], [7.89, 0.87, 1.39], [0.0, 9.17, 8.79], [7.84, 10.35, 7.72], [8.3, 6.46, 6.3], [6.09, 3.17, 2.64], [9.89, 5.98, 4.31], [3.39, 6.47, 0.39], [2.62, 3.91, 5.62], [2.75, 1.05, 1.34], [4.51, 1.39, 9.13], [10.54, 0.84, 1.19], [3.43, 9.97, 4.16], [2.73, 3.5, 2.31], [1.08, 2.6, 7.49], [10.49, 4.06, 6.13], [5.35, 6.71, 9.12], [8.61, 6.68, 9.19], [6.82, 7.9, 7.54], [1.72, 6.3, 5.2], [4.25, 2.28, 4.16], [0.76, 6.94, 10.27], [8.93, 8.93, 2.43], [5.27, 0.97, 0.66], [7.49, 9.0, 5.01], [1.98, 0.56, 9.52], [8.75, 9.67, 10.13], [4.44, 5.1, 4.04], [9.85, 1.48, 6.25], [5.85, 4.3, 8.97], [0.65, 8.66, 3.96], [10.65, 3.43, 1.11], [7.38, 3.43, 0.64], [8.17, 4.09, 7.37], [7.23, 5.78, 3.97], [5.76, 8.04, 3.49], [9.99, 1.46, 9.45], [0.74, 3.56, 3.72], [4.51, 7.78, 6.01], [9.67, 8.97, 6.48], [5.62, 9.88, 9.39], [5.83, 5.48, 6.46], [5.9, 0.4, 3.39], [2.81, 6.32, 8.2], [6.83, 0.87, 5.76], [5.94, 6.05, 1.18]], "Zr": [[2.87, 8.23, 4.84], [5.92, 2.78, 10.23], [3.68, 10.65, 10.55], [7.27, 1.92, 3.79], [4.32, 2.29, 2.07], [10.24, 4.87, 2.69], [0.84, 2.23, 5.41], [4.45, 0.52, 5.11], [9.87, 3.07, 8.02], [4.82, 8.39, 8.03], [6.47, 7.24, 5.29], [4.02, 5.26, 9.67], [1.57, 4.9, 7.19], [2.51, 5.08, 3.7], [1.16, 2.15, 2.12], [4.89, 3.88, 5.56], [8.76, 8.63, 8.34], [1.83, 7.53, 1.15], [10.67, 7.42, 5.51], [0.15, 10.6, 10.16], [4.86, 7.62, 1.71], [10.52, 10.0, 2.73], [8.66, 10.64, 5.88], [8.5, 4.67, 5.4], [9.97, 5.58, 10.19], [2.92, 1.86, 7.9], [9.07, 2.28, 0.34], [6.09, 0.69, 7.78]]}}, "density": {"method": "The volume that VASP's r²SCAN+rVV10 gave after the learned potential's quench.", "known_error": "It was 4% from the measured density (root mean square) in 45 oxide glasses and dense films.", "g_per_cm3": 5.94}, "thermal_conductivity": {"method": "Calculated by the harmonic theory of Allen and Feldman, in r²SCAN+rVV10 without spin, by our plane-wave PAW DFT code. That relaxed the cell's atoms again at its volume, to 0.003 eV/Å, and found its force constants by perturbation theory, at 500 eV and Γ. They were interpolated to 4×4×4 wavevectors, with the long-ranged forces of the Born charges. A mode's diffusivity sums its couplings to the others by the heat flux, and we gave that sum's delta function a Gaussian's standard deviation of 1.1 meV, which is four spacings of the lower half of the modes. The modes have Bose–Einstein statistics, and the structure is frozen at every temperature. Anharmonicity, the long free paths of sound waves, any electrons' heat and a film's interfaces are left out.", "known_error": "It usually reads low, and it failed its check on films. For about 55 bulk oxide glasses at room temperature, it gave a median 0.8 of the measured value, and 0.65 to 1.1 for eight in ten. About a quarter of those were measured as diffusivities, which we multiplied by our own heat capacities. For 19 oxide and nitride films the median was 0.8 too, but that range was 0.5 to 1.6, and it predicted the changes between one laboratory's films no better than assuming none. In–Zn and In–Ga–Zn oxides read 0.45 to 0.75, and no oxide of Hf or Zr could be checked. Other temperatures are nearly unchecked, and the cold values can be much lower still, as Si₃N₄'s was at 100 K.", "at_300_k_w_per_m_k": 0.921, "along_x_y_and_z_at_300_k_w_per_m_k": [0.925, 0.904, 0.934], "by_temperature_w_per_m_k": {"100 K": 0.439, "150 K": 0.625, "200 K": 0.76, "250 K": 0.855, "300 K": 0.921, "400 K": 1.0, "500 K": 1.05, "600 K": 1.07}}, "dielectric_response": {"method": "Perturbation theory in r²SCAN+rVV10 by our DFT code, on a shifted 2×2×2 mesh, with the ions' part from the harmonic modes at Γ. One soft mode can dominate that part in a cell.", "known_error": "These weren't themselves checked against measurements. In 356 oxide cells both constants were a median 2% above those of a method in VASP, whose static constant erred by about 25% against measured oxides. That one was 1.6 to 1.8 times too high for five of nine films with much La or Zr, and only 0.4 to 0.6 of the four highest measured constants, those of Nb₂O₅, SrTa₂O₆, LaLuO₃ and a bismuth borate.", "electronic_dielectric_constant": 4.59, "static_dielectric_constant": 21.3, "mean_born_charges_e": {"Hf": 5.08, "O": -2.58, "Zr": 5.17}}, "notes_on_the_results": {"remarks": ["1 of the 6 melts showed Bragg peaks at first, and ended amorphous only when cooled again, faster."]}, "run_times": ["r²SCAN+rVV10 relaxation, perturbation theory with a field and Allen–Feldman sums in our DFT code (99 atoms): 591 s on 16 vCPUs (AMD EPYC)."]}